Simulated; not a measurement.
{"formula": "Cu5Zn5Ga2", "space_group": "R-3m", "property": "electric field gradients and quadrupole couplings", "method": {"name": "r²SCAN", "program": "dft", "known_error": "In our tests on 74 crystals, 83 quadrupole couplings of various elements lay typically 10% from the measured ones, and within 25% four times in five, though small ones can be far off."}, "caution": "Some of these results are doubtful; see the notes after them.", "structure": {"cell": {"a": 4.125, "c": 33.386}, "sites": [["Cu", "3a", 0, 0, 0], ["Cu", "6c", 0, 0, 0.1475], ["Cu", "6c", 0, 0, 0.3792], ["Zn", "3b", 0, 0, 0.5], ["Zn", "6c", 0, 0, 0.221], ["Zn", "6c", 0, 0, 0.3033], ["Ga", "6c", 0, 0, 0.0751]], "relaxed_in": "r²SCAN", "starting_structure": "a calculated one from the Alexandria database"}, "values": {"sites": null}, "ground_state": {"method": "r²SCAN", "program": "dft", "energy_above_hull_meV_per_atom": 65, "magnetic_order": "none"}, "notes_on_the_results": {"notes": ["The gradients are for atoms at rest. Vzz is the tensor's principal value of largest size, in 10²¹ V/m², and η its asymmetry. C_Q is the size of eQVzz/h, for ⁶³Cu, which has spin 3/2 and Q = −220 mb (Stone, IAEA, INDC(NDS)-0833, 2021). A site's number counts its element's sites in the structure's order. None is given as a value, since a gradient at Cu didn't settle.", "The gradient at Cu1 didn't settle, since its Vzz of about +0.11 changes by 0.10 on a coarser mesh of k-points.", "At Cu2, Vzz = −0.77 along c (along its bonds to Ga and Zn) and η = 0.06, so ⁶³Cu has C_Q = 4.09 MHz and its NQR line at 2.05 MHz. A coarser mesh of k-points changes it by 7%.", "At Cu3, Vzz = +1.16 along c (towards a neighbouring Zn) and η = 0.04, so ⁶³Cu has C_Q = 6.15 MHz and its NQR line at 3.08 MHz. A coarser mesh of k-points changes it by 8%.", "By Löwdin's projections, Cu2's d orbitals hold 9.80 electrons, and dxy + dx²−y² − (dxz + dyz)/2 − dz² is +0.03, with z along the axis of Vzz; Cu3's d orbitals hold 9.79 electrons, and dxy + dx²−y² − (dxz + dyz)/2 − dz² is −0.03, with z along the axis of Vzz. These counts move charge from anions to cations, so they compare only between sites with like neighbours, and to about 0.03 electron. A positive imbalance makes Vzz more positive, but uneven p orbitals, which aren't counted, often outweigh it.", "Vzz at other sites: Zn1 +9.02, Zn2 −1.88, Zn3 +2.01, Ga −5.47.", "At another element's site that isn't called unsure, a coarser mesh of k-points may change the gradient by up to a quarter, or by 0.04 × 10²¹ V/m² where it is small.", "The remaining notes are on the crystal's structure and ground state.", "The crystal's relaxation began in space group C2/m with 12 atoms in the primitive cell, and ended within 0.03 Å of the higher symmetry of space group R-3m."]}, "run_times": {"this_property": ["r²SCAN single point with electric field gradients, 2 runs (12 atoms): 14 s (576 k-points) and 48 s (1,280 k-points) on 16 vCPUs.", "r²SCAN single point (12 atoms, 576 k-points): 48 s on 16 vCPUs (Intel Xeon).", "Together these used 29 vCPU-minutes."]}}